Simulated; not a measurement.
{"formula": "KAuNpTe3", "space_group": "Cmcm", "property": "effective masses", "method": {"name": "r²SCAN+rVV10 without spin–orbit coupling or phonons, as the bare bands' conductivity masses, averaged over each edge's carriers at 300 K", "program": "The DFT code and BoltzTraP2 26.3.1", "known_error": "We have no test on magnets or on bands as narrow as its electrons', whose masses depend strongly on the functional, and whose real carriers often hop as small polarons."}, "notes": ["A carrier's mass is the harmonic mean over directions.", "The distance to the next band is the least at one k-point, among the states within 0.1 eV of the edge.", "The moments are held in their order, which a real crystal may have lost at 300 K. Another order, even of nearly the same energy, can halve or double a heavy mass.", "Values are capped at 50 mₑ. A heavier mass is only rough, and the interpolation's noise can make it far too light.", "In reality an actinide's 5f bands are much changed by spin–orbit coupling and by correlation, which are left out, so the figures for any edge that is made of them are only a rough guide.", "The remaining notes are on the crystal's structure and ground state.", "A partly filled 5f shell has several states in r²SCAN, and a calculation can end in one that is up to 0.1 eV per atom above the lowest, with another gap and another ranking of the magnetic orders.", "The ground state's moments on neptunium are the spins alone, without the orbital moments that spin–orbit coupling brings. The real moments on neptunium, and their order, may be quite different, or they may vanish.", "With moments on an open 5f shell, the gap in r²SCAN+rVV10 was typically one to two thirds of HSE06's in our tests, both without spin–orbit coupling, which may narrow them.", "r²SCAN+rVV10 can choose the wrong magnetic order, or give one to a crystal that really has none."], "caution": "Some of these results are doubtful; see the notes after them.", "values": {"electron_mass_mₑ": 3.7, "electron_masses_by_direction_mₑ": {"along a": 2.1, "along c": 4.2, "along b": 9.6}, "electron_density_of_states_mass_mₑ": 4.2, "effective_density_of_conduction_states_at_300_K_per_cm3": 2.1e+20, "distance_to_the_next_conduction_band_of_its_spin_eV": 0.01, "hole_mass_mₑ": 1.2, "hole_masses_by_direction_mₑ": {"along a": 0.46, "along c": 2.5, "along b": "over 50"}, "hole_density_of_states_mass_mₑ": 2.5, "effective_density_of_valence_states_at_300_K_per_cm3": 1e+20, "distance_to_the_next_valence_band_of_its_spin_eV": 0.06}, "structure": {"cell": {"a": 4.379, "b": 15.4, "c": 11.335}, "sites": [["K", "4c", 0, 0.2431, 0.25], ["Au", "4c", 0, 0.5362, 0.25], ["Np", "4a", 0, 0, 0], ["Te", "4c", 0, 0.9242, 0.25], ["Te", "8f", 0, 0.3642, 0.5504]], "relaxed_in": "r²SCAN+rVV10", "starting_structure": "a calculated one from the Open Quantum Materials Database"}, "ground_state": {"method": "r²SCAN+rVV10", "program": "dft", "energy_above_hull_meV_per_atom": 0, "magnetic_order": "antiferromagnetic"}, "notes_on_the_results": {"notes": ["Holes: 0.46 mₑ along a, 2.49 along c and 75 along b, with a harmonic mean of 1.17. Their density-of-states mass, with all bands and valleys, is 2.55 mₑ. At the edge's own wavevector, the next band of its spin lies 0.24 eV lower. Among the states within 0.1 eV of the edge, that vertical distance falls to about 0.06 eV.", "The gap of these bands, 0.52 eV, is well under HSE06's, 0.89, so their edges may be other states than the real ones, or have other shapes.", "The magnetic cell is twice as large as the crystal's primitive cell. That folds the bands, so the next band can be the same one, brought from another wavevector.", "The remaining notes are on the crystal's structure and ground state.", "The ground state's band edges weren't searched for again with spin–orbit coupling, so its gap with that may be too wide."]}, "run_times": {"this_property": ["r²SCAN+rVV10 single point with band energies, with its SCF unconverged, 10 runs (24 atoms, 192 k-points, spin-polarised): from 29 min (bands at 26 k-points) to 2.9 h (bands at 186 k-points) on 16 vCPUs, summing to 17 h.", "r²SCAN+rVV10 single point with band energies, 5 runs (24 atoms, 192 k-points, spin-polarised): from 61 min (bands at 186 k-points) to 1.9 h (bands at 262 k-points) on 32 vCPUs (Intel Xeon), summing to 7.0 h.", "BoltzTraP2, band interpolation and Boltzmann transport (24 atoms, 24 bands, 442 irreducible k-points): 7 s on 4 vCPUs (AMD EPYC).", "Together these used 500 vCPU-hours."]}}